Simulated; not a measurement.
{"formula": "TlInVBr6", "space_group": "P-31c", "property": "magnetic ground state among collinear orders", "method": {"name": "r²SCAN+U+rVV10 (U = 1 eV on V)", "program": "dft", "known_error": "On oxides and halides with a U in our tests, it told rightly whether a magnet has a net moment or is an antiferromagnet in 158 of 184, missed measured ordered moments by 0.3 μB on average, and gave an order to 10 of 11 that really have none. Its competing phases and elements may have used any of our builds. Put on one zero, their energies agreed within 0.13 meV per atom in nine of ten, but about one magnetic run in fifty ended in another state."}, "notes": ["The moments are spins alone, and a site's is that within a sphere whose radius is about 0.4 of its atom's shortest bond.", "The values with spin–orbit coupling rest on a further run, with no atom moved and the spins started along c. All the others leave it out.", "In our tests on five chlorides and bromides, the gap in r²SCAN with a U was up to 1.5 eV too narrow.", "The nearest spins form triangles, whose three spins can't all be opposed. So a non-collinear order, which this search leaves out, may be lower."], "caution": "Some of these results are doubtful; see the notes after them.", "values": {"magnetic_order": "antiferromagnetic", "kind_of_order_is_decided_in_this_method": true, "net_moment_μB_per_formula_unit": 0.0, "site_moments_μB": {"V": [2.55, -2.55]}, "with_spin_orbit": {"sizes_of_spin_moments_μB": {"V": 2.55}}, "without_it_on_the_same_k_points": {"sizes_of_spin_moments_μB": {"V": 2.55}}, "list_of_orders": [{"order": "the ground state's order (spins opposed in 2/3 of the V–V pairs at 6.88 Å and 1/3 at 8.15 Å)", "energy_meV_per_magnetic_atom": -4.4}, {"order": "spins opposed in 2/3 of the V–V pairs at 6.88 Å and 2/3 at 8.15 Å", "energy_meV_per_magnetic_atom": -4.2}, {"order": "spins opposed in 2/3 of the V–V pairs at 6.88 Å and half at 8.15 Å", "energy_meV_per_magnetic_atom": -4.2}, {"order": "spins opposed in none of the V–V pairs at 6.88 Å and all at 8.15 Å", "energy_meV_per_magnetic_atom": -0.2}, {"order": "parallel spins", "energy_meV_per_magnetic_atom": 0}]}, "structure": {"cell": {"a": 6.884, "c": 14.232}, "sites": [["Tl", "2b", 0, 0, 0], ["In", "2c", "1/3", "2/3", 0.25], ["V", "2d", "2/3", "1/3", 0.25], ["Br", "12i", 0.0056, 0.3713, 0.6423]], "relaxed_in": "r²SCAN+U+rVV10 (U = 1 eV on V)", "starting_structure": "a calculated one from the Alexandria database"}, "ground_state": {"method": "r²SCAN+U+rVV10", "program": "dft", "energy_above_hull_meV_per_atom": 28}, "notes_on_the_results": {"notes": ["By their coarse meshes of k-points, the list's energies can be several meV off.", "Spins are opposed in 2/3 of the V–V pairs at 6.88 Å and in 1/3 at 8.15 Å. The spins form (100) layers 2.0 to 4.0 Å apart, two up and two down. With its spins parallel, the net moment is 3.00 μB per formula unit, which counts the spin outside the spheres too.", "This is the lowest state found from seven collinear starts. The list's distances and energies, per V, are from rougher runs with fewer k-points, on the structure relaxed from parallel spins. With the full k-points, and relaxed only where that promised a gain, this state lies 4.1 meV per V below parallel spins. Relaxing this order promised next to no gain, so its structure is the one to which the parallel start relaxed. The list leaves out further states, from 0.0 up."]}}